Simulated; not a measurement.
{"formula": "La4MgIn2", "space_group": "R-3m", "property": "a calculation that gave no result", "of": {"calculation": "magnetocrystalline anisotropy", "settings": {"functional": "r2SCAN", "self-consistent": false}}, "method": {"name": "magnetocrystalline anisotropy, for the crystal as relaxed in r²SCAN", "program": "dft"}, "caution": "The crystal's structure or ground state is in some doubt; see the notes after the results.", "structure": {"cell": {"a": 5.534, "c": 26.524}, "sites": [["La", "6c", 0, 0, 0.132], ["La", "6c", 0, 0, 0.3854], ["Mg", "3a", 0, 0, 0], ["In", "6c", 0, 0, 0.2574]], "relaxed_in": "r²SCAN", "starting_structure": "a calculated one from the Alexandria database"}, "ground_state": {"method": "r²SCAN", "program": "dft", "energy_above_hull_meV_per_atom": 72, "magnetic_order": "antiferromagnetic", "kind_of_order_is_decided_in_this_method": false}, "notes_on_the_results": {"notes": ["The anisotropy is not settled, since the spins' response to spin–orbit coupling could not be solved.", "The remaining notes are on the crystal's structure and ground state.", "The magnetic order is undecided, since the lowest states are too close to rank with confidence. DFT often gives a metal weak moments that the real one lacks, so this one's may not be real."]}, "run_times": {"this_calculation": ["r²SCAN single point with force-theorem magnetic anisotropy, stopped by an error (14 atoms, 100 k-points, spin-polarised): 55 s on 16 vCPUs (AMD EPYC)."]}}